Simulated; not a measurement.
{"formula": "Ti2TaPtN", "space_group": "P4/mmm", "property": "magnetic ground state among collinear orders", "method": {"name": "r²SCAN", "program": "dft", "known_error": "On metals with no moment on V to Ni or in an f shell in our tests, it told rightly whether a magnet has a net moment or is an antiferromagnet in 4 of 7, gave moments to 7 of 18 that have no magnetic order, and made weak magnets' moments several times too large. Its competing phases and elements may have used any of our builds. Put on one zero, their energies agreed within 0.13 meV per atom in nine of ten, but about one magnetic run in fifty ended in another state."}, "notes": ["The moments are spins alone, and a site's is that within a sphere whose radius is about 0.4 of its atom's shortest bond.", "The values with spin–orbit coupling rest on a further run, with no atom moved and the spins started along c. All the others leave it out.", "The polarisation is averaged over about 0.1 eV."], "caution": "Some of these results are doubtful; see the notes after them.", "structure": {"cell": {"a": 4.081, "c": 4.201}, "sites": [["Ti", "2e", 0, 0.5, 0.5], ["Ta", "1a", 0, 0, 0], ["Pt", "1c", 0.5, 0.5, 0], ["N", "1b", 0, 0, 0.5]], "relaxed_in": "r²SCAN", "starting_structure": "a calculated one from the Alexandria database"}, "values": {"magnetic_order": "ferromagnetic", "kind_of_order_is_decided_in_this_method": true, "net_moment_μB_per_formula_unit": 0.96, "magnetisation_T": 0.16, "site_moments_μB": {"Ti": 0.23, "Ta": 0.1}, "spin_polarisation_at_fermi_level_percent": 38, "with_spin_orbit": {"sizes_of_spin_moments_μB": {"Ti": 0.25}, "net_spin_moment_μB_per_formula_unit": 1.06}, "without_it_on_the_same_k_points": {"sizes_of_spin_moments_μB": {"Ti": 0.26}, "net_spin_moment_μB_per_formula_unit": 1.08}, "list_of_orders": [{"order": "parallel spins", "energy_meV_per_magnetic_atom": 0}, {"order": "spins opposed in all of the Ti–Ti pairs at 4.20 Å", "energy_meV_per_magnetic_atom": 12.3}, {"order": "no moments", "energy_meV_per_magnetic_atom": 18.2}]}, "ground_state": {"method": "r²SCAN", "program": "dft", "energy_above_hull_meV_per_atom": 85}, "notes_on_the_results": {"notes": ["By their coarse meshes of k-points, the list's energies can be several meV off.", "The pairs that N bridges at over 140° are Ti–N–Ti at 4.08 Å (180°). DFT often gives a metal weak moments that the real one lacks, so this one's may not be real.", "This is the lowest state found from eight collinear starts. The list's distances and energies, per Ti, are from rougher runs with fewer k-points, on the structure relaxed from parallel spins. With the two compared states relaxed and with the full k-points, the best other state lies 8.7 meV per Ti higher."]}}